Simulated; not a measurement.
{"formula": "RbTlCdCl6", "space_group": "P312", "property": "band gap", "method": {"name": "HSE06, without phonons or spin–orbit coupling, but for the values that name the coupling", "program": "dft", "known_error": "In our tests on 31 oxides and halides of Zn, Cd, Ga, In, Ge, Sn or Sb, HSE06's gap was nearly always narrower than the measured one, by 0.55 eV on average."}, "notes": ["The change that spin–orbit coupling makes to the gap is from HSE06 made self-consistent with it."], "values": {"band_gap_eV": 3.67, "gap_type": "indirect", "valence_top_at": "A", "conduction_bottom_at": "Γ", "least_direct_gap_eV": 3.71, "least_direct_gap_at": "Γ", "band_gap_with_spin_orbit_eV": 3.65, "least_direct_gap_with_spin_orbit_eV": 3.69}, "structure": {"cell": {"a": 6.77, "c": 7.071}, "sites": [["Rb", "1a", 0, 0, 0], ["Tl", "1d", "1/3", "2/3", 0.5], ["Cd", "1f", "2/3", "1/3", 0.5], ["Cl", "6l", 0.0026, 0.3736, 0.2864]], "relaxed_in": "r²SCAN+rVV10", "starting_structure": "a calculated one from the Alexandria database"}, "ground_state": {"method": "r²SCAN+rVV10", "program": "dft", "energy_above_hull_meV_per_atom": 16, "band_gap_eV": 2.84, "band_gap_with_spin_orbit_eV": 2.83, "magnetic_order": "none"}, "run_times": {"this_property": ["HSE06 single point with band energies, 2 runs (9 atoms): 18 s (3×3×3 k-mesh, bands at 1 k-point) and 57 s (4×4×4 k-mesh, bands at 5 k-points) on 16 vCPUs (Intel Xeon).", "HSE06+SOC single point with band energies (9 atoms, 3×3×3 k-mesh, bands at 1 k-point): 1.8 min on 16 vCPUs (Intel Xeon).", "Together these used 49 vCPU-minutes."]}}